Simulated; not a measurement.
{"formula": "Mg6NiAg5", "space_group": "Immm", "property": "Bader charges", "method": {"name": "r²SCAN, with Bader's analysis of the density", "program": "our DFT code", "known_error": "In our tests on over 100 crystals, our DFT code's and VASP's mean charges of an element differed by 0.01 e in the median, and by about 0.3 e at most, in perchlorates, where our DFT code's match a calculation with all the electrons."}, "notes": ["Sites are numbered by element in the order of the structure's list, and are given only where an element's atoms differ by 0.05 e or more.", "A Bader charge is not an oxidation state: in a salt it's usually smaller, and in an alloy it also counts how the atoms share the space.", "Our own script averages the atoms' charges, and gives any maximum of the density on a bond between two like atoms of a non-metal or metalloid to those atoms.", "Electrons between the atoms, as in an electride, count as an atom's unless the density has a maximum there."], "structure": {"cell": {"a": 4.602, "b": 6.545, "c": 13.801}, "sites": [["Mg", "4g", 0, 0.2338, 0], ["Mg", "8l", 0, 0.2587, 0.3405], ["Ni", "2b", 0, 0.5, 0.5], ["Ag", "2c", 0.5, 0.5, 0], ["Ag", "4i", 0, 0, 0.1718], ["Ag", "4j", 0.5, 0, 0.3325]], "relaxed_in": "r²SCAN", "starting_structure": "a calculated one from the Alexandria database"}, "values": {"mean_charges_e": {"Mg": 1.55, "Ni": -1.82, "Ag": -1.5}, "charges_of_unlike_sites_e": {"Ag1": -1.56, "Ag2": -1.57, "Ag3": -1.4}, "mean_basin_volumes_Å3": {"Mg": 6.1, "Ni": 26.9, "Ag": 28.8}}, "ground_state": {"method": "r²SCAN", "program": "our DFT code", "energy_above_hull_meV_per_atom": 28, "magnetic_order": "none"}, "run_times": {"this_property": ["Our DFT code, r²SCAN single point with Bader charges (12 atoms, 480 k-points): 15 s on 16 vCPUs (AMD EPYC)."]}}